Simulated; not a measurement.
{"formula": "La3SbSe6", "space_group": "Cmc2_1", "property": "orbital make-up of the electronic states", "method": {"name": "r²SCAN+rVV10, with Löwdin's projections of the states", "program": "our DFT code", "known_error": "In our tests on 61 crystals, our DFT code and VASP agreed within 0.05 eV on a centre and 1 point on a share nine times in ten, but another choice of orbitals often changes a share by 10 to 60% of itself, and typically moves a centre by 0.1 eV, or by 0.3 for an early metal's d and 0.7 for a metal's p."}, "notes": ["Our DFT code projects the states on free atoms' orbitals, made orthogonal by Löwdin's method, and our own script averages over energy, so counts and shares are approximate.", "A shell's centre is the mean energy of the middle 80% of its filled states, over all its element's atoms, and its marks are the means around their 10% and 90% points. Its count includes its share of the bonds, so a formally empty shell has one too.", "Energies are from the valence-band top, and states are counted down to −12 eV, or −17 for La 5d, Sb 5s, Sb 5p and Se 4p. A shell may have gaps between its marks, so its centre is a mean and needn't be a level. Weight in a distant band can pull a mark far out, and the centre too.", "The shares of the highest filled and the lowest empty state are means over any states that are degenerate with them. Those within 0.3 eV can differ, since a flatter band nearby can outweigh that state.", "The rest of the states lies in shells that aren't named, such as most elements' outer s, or in no orbital, as between the atoms. Most metals' empty p shells aren't projected on, so their neighbours' counts and shares take in part of that weight.", "The d shell of La is wide enough to take in part of the neighbours' states, so its weight in the filled states can be too high.", "The f shell of La is empty in the free atom, so its count is mixed in from other states, and its weight in the filled states depends much on the projection.", "r²SCAN puts the empty f levels of La too low, so their share of the lowest empty states can be too high.", "These states are calculated without spin–orbit coupling, which would split Sb 5p and Se 4p.", "The remaining notes are on the crystal's structure and ground state.", "The gap in r²SCAN+rVV10 is typically 20 to 30% too narrow, by our tests."], "values": {"filled_shells": {"La 5d": {"electrons_per_atom": 1.8, "centre_eV": null, "lower_mark_eV": null, "upper_mark_eV": -1.0}, "La 4f": {"electrons_per_atom": 0.2, "centre_eV": -1.33, "lower_mark_eV": -3.1, "upper_mark_eV": -0.4}, "Sb 5s": {"electrons_per_atom": 1.9, "centre_eV": -8.36, "lower_mark_eV": -13.1, "upper_mark_eV": -0.8}, "Sb 5p": {"electrons_per_atom": 2.4, "centre_eV": null, "lower_mark_eV": null, "upper_mark_eV": -1.8}, "Se 4p": {"electrons_per_atom": 4.6, "centre_eV": -2.04, "lower_mark_eV": -4.0, "upper_mark_eV": -0.7}}, "shares_within_0.3_eV_of_the_valence_band_top_percent": {"Se 4p": 69, "Sb 5s": 14, "La 5d": 8, "La 4f": 3, "Sb 5p": 3, "the rest": 3}, "shares_within_0.3_eV_of_the_conduction_band_bottom_percent": {"Sb 5p": 34, "La 5d": 31, "Se 4p": 20, "La 4f": 6, "Sb 5s": 1, "the rest": 9}, "shares_of_the_highest_filled_state_percent": {"Se 4p": 67, "Sb 5s": 17, "La 5d": 7, "La 4f": 4, "Sb 5p": 3, "the rest": 2}, "shares_of_the_lowest_empty_state_percent": {"La 5d": 33, "Sb 5p": 32, "Se 4p": 22, "La 4f": 5, "the rest": 9}}, "structure": {"cell": {"a": 11.512, "b": 14.414, "c": 7.29}, "sites": [["La", "4a", 0, 0.098, 0], ["La", "8b", 0.1837, 0.3997, 0.0967], ["Sb", "4a", 0, 0.3242, 0.6155], ["Se", "4a", 0, 0.2663, 0.2505], ["Se", "4a", 0, 0.49, 0.8537], ["Se", "8b", 0.1643, 0.0294, 0.2967], ["Se", "8b", 0.1649, 0.2398, 0.801]], "relaxed_in": "r²SCAN+rVV10", "starting_structure": "a calculated one from the Alexandria database"}, "ground_state": {"method": "r²SCAN+rVV10", "program": "our DFT code", "energy_above_hull_meV_per_atom": 63, "magnetic_order": "none"}, "notes_on_the_results": {"notes": ["Part of La 5d lies far down, among the s bands, which pull its lower mark down to −11.2 eV, and can pull its centre too, which comes out at −3.07 eV, so neither is given as a value.", "Part of Sb 5p lies far down, among the s bands, which pull its lower mark down to −10.3 eV, and can pull its centre too, which comes out at −4.02 eV, so neither is given as a value."]}, "run_times": {"this_property": ["Our DFT code, r²SCAN+rVV10 single point with density of states (20 atoms, 36 k-points, 392-point k-mesh for the density of states): 2.5 min on 16 vCPUs (AMD EPYC)."]}}